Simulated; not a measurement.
{"formula": "Na4OBr2", "space_group": "I4/mmm", "property": "spin–orbit splittings at the band edges", "method": {"name": "r²SCAN with spin–orbit coupling", "program": "dft", "known_error": "In our tests on 11 semiconductors with no atom heavier than tellurium, r²SCAN's split-off energies were typically 5% under the measured ones (in Carrier and Wei, arXiv:cond-mat/0403409), while its gaps are usually too narrow, and its spin splittings have had only one test against measurement (Sakano et al., arXiv:1205.3005)."}, "notes": ["The bands, and so the gap, were made self-consistent with spin–orbit coupling, with no atom moved.", "The crystal has an inversion, which with time reversal keeps every level twofold, so no band's spins are split.", "The remaining notes are on the crystal's structure and ground state.", "The gap in r²SCAN is typically 20 to 30% too narrow, by our tests."], "values": {"r²SCAN_gap_without_the_coupling_eV": 2.68, "r²SCAN_gap_with_the_coupling_eV": 2.66, "valence_top_at": "Γ", "conduction_bottom_at": "Γ", "valence_spin_splitting_meV": 0, "valence_spin_splitting_coefficient_α_eV_Å": 0, "conduction_spin_splitting_meV": 0, "conduction_spin_splitting_coefficient_α_eV_Å": 0}, "structure": {"cell": {"a": 4.484, "c": 14.853}, "sites": [["Na", "4c", 0, 0.5, 0], ["Na", "4e", 0, 0, 0.1521], ["O", "2a", 0, 0, 0], ["Br", "4e", 0, 0, 0.3495]], "relaxed_in": "r²SCAN", "starting_structure": "a measured one from the Crystallography Open Database"}, "ground_state": {"method": "r²SCAN", "program": "dft", "energy_above_hull_meV_per_atom": 1, "magnetic_order": "none"}, "notes_on_the_results": {"notes": ["Without the coupling, the valence edge at Γ has three levels within 297 meV. With it, the second pair of levels there lies 28 meV lower than the first, and the third 313 meV lower. The closest fit to one threefold level has a split-off energy of 44 meV. That doesn't count as a value, since unrelated levels can fit so small an energy by chance.", "Without the coupling, the conduction edge isn't a threefold level that lies clear of the other bands, so it gets no split-off energy."]}, "run_times": {"this_property": ["r²SCAN+SOC single point with band energies (7 atoms, 75 k-points, with a search for the band edges over many further k-points): 6 s on 16 vCPUs (AMD EPYC)."]}}